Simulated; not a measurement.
{"title": "Diffusion of Ru through Mo₂C, by Mo vacancies", "series": ["Guests in Mo₂C, on the Mo site", "Ru in conducting carbides, on a metal's site"], "method": "Plane-wave PAW DFT in our DFT code, in a neutral periodic cell of the ideal crystal, of fixed size, at 0 K, with no zero-point energy or spin–orbit coupling. The learned potential PET-OMat-S 1.0 proposed starting structures, and gives none of the values. r²SCAN relaxed them with quicker settings: a 2×2×2 k-mesh, a smearing of 0.2 eV, coarser grids, larger cores for a host's late metals, and plane waves that fade out around 390 eV. r²SCAN's energies are single points at those structures, on a 6×6×5 mesh (interpolated from a coarser one) with that cutoff at 450 eV and a search for lower electronic and magnetic states, and are extrapolated from a smearing of 0.1 eV to none. PBEsol, RPBE and optB86b-vdW gave single points on the coarse mesh, with spin only where r²SCAN has moments and with those structures stretched to each one's own lattice, and take r²SCAN's correction for the mesh. ", "search": "The potential found 50 forms and tried 136 paths between them. r²SCAN then made 19 relaxations, screened the saddles that could matter by single points, and made 12 climbing-image elastic bands, from bent starts. No saddle's vibrations were calculated. The search allows one vacancy, within 5.6 Å of the guest, and at most one host atom on a wrong site, so it leaves out clusters of vacancies. This is diffusion through the perfect lattice, while in a real film grain boundaries are often much faster.", "definitions": "The migration barrier is the highest saddle of the lowest path found on which the guest can travel without end, over the defect's lowest form. The pair has to travel as a whole, so the vacancy must also get round the guest, or leave it and come back. A binding energy is positive where the two attract. The activation energies are the highest saddle over the lone guest on its site, with and without the cost of making the vacancy, and hold at low temperature while few guests are paired. But where a vacancy costs less than the binding energy, most guests on these sites are paired in equilibrium, so the one with equilibrium vacancies counts from the pair, and equals the migration barrier. Clusters aren't allowed for. A guest that prefers another sort of site has to pay that difference too. A removed host atom goes to a reservoir at either of two limits. Each is where the host meets that pure element (body-centred cubic Mo; diamond) or, if that comes first, where the other element's vacancies cost nothing. Each method has its own limits, which are named as in r²SCAN. These are outer bounds, which ignore antisites, the host's other compounds and any that the guest would form. A relaxation volume is by how much the defect would swell the crystal at a fixed shape (which the bulk modulus also assumes), and directions are on the conventional cell's three axes.", "known_errors": "Against measurements, the main method's activation energies with equilibrium vacancies, taken at a pure element's chemical potential or midway between the two and not at these records' narrower limits, were 51% off on average (2.25 eV, and at worst 101% too high, for Mo in MoSi₂) for 10 cases in TiC, ZrC, NbC, NiAl, MoSi₂, TiSi₂, CoSi₂ and TiN, and 9 were too high. That misses our mark for the values. The other functionals erred alike. The cell's size and the search's limits explain a part. The rest, which wasn't tested, is probably that real samples are off stoichiometry, and diffuse by clusters of defects or along boundaries. So diffusion in a real film may be many decades faster. The barrier wasn't checked apart from the other terms. In tests, a final mesh 1.6 times as dense moved 9 barriers by 0.01 eV on average (0.4% of their size, and 0.03 eV at most), and 21 vacancies' formation energies by 0.03 eV on average (1.4% of their size, and 0.13 eV at most). Cells of twice the size moved 14 barriers by 0.09 eV on average (3.0% of their size, and 0.39 eV at most), and 12 vacancies' formation energies by 0.07 eV on average (2.3% of their size, and 0.29 eV at most). VASP in our DFT code's place moved 7 barriers by 0.01 eV on average (0.3% of their size, and 0.02 eV at most), and 4 vacancies' formation energies by 0.01 eV on average (0.3% of their size, and 0.02 eV at most). The search can miss a lower path or form. Of 53 routes that a test searched again, twice as hard and with other potentials, 4 ended with a saddle or a resting form over 0.1 eV lower, and 2 with one that much higher, by up to 23% of the barrier. Binding energies are less sure in proportion. The denser mesh moved 7 of them by 0.03 eV on average (9% of their size, and 0.06 eV at most), and the larger cells moved 10 by 0.04 eV (10%, and 0.14 eV at most).", "doubts": ["Some of these results are doubtful; see the notes after them."], "host": {"name": "Mo₂C", "structure": "anti-α-PbO₂ type", "space_group": "Pbcn (60)", "r²SCAN lattice constants, Å": [4.725, 6.052, 5.209], "r²SCAN bulk modulus, GPa": 308, "supercell": "144 sites, at least 12.05 Å from their images", "formation energy, eV per atom": {"r²SCAN": -0.17, "PBEsol": -0.2, "RPBE": -0.18, "optB86b-vdW": -0.19}, "r²SCAN mean Bader charges, e": {"Mo": 0.8, "C": -1.61}, "r²SCAN chemical potentials, in eV from the pure elements'": {"Mo-rich": {"Mo": 0.0, "C": -0.51}, "C-rich": {"Mo": -0.25, "C": 0.0}}}, "values": {"migration barrier, eV": {"r²SCAN": 2.71, "PBEsol": 2.85, "RPBE": 2.64, "optB86b-vdW": 2.71}, "vacancy's formation energy, eV": {"against pure Mo": {"r²SCAN": 2.52, "PBEsol": 2.93, "RPBE": 2.46, "optB86b-vdW": 2.77}, "Mo-rich": {"r²SCAN": 2.52, "PBEsol": 2.93, "RPBE": 2.46, "optB86b-vdW": 2.77}, "C-rich": {"r²SCAN": 2.27, "PBEsol": 2.63, "RPBE": 2.19, "optB86b-vdW": 2.49}}, "activation energy with equilibrium vacancies, eV": {"Mo-rich": {"r²SCAN": 4.84, "PBEsol": 5.41, "RPBE": 4.73, "optB86b-vdW": 5.12}, "C-rich": {"r²SCAN": 4.59, "PBEsol": 5.1, "RPBE": 4.46, "optB86b-vdW": 4.84}}, "binding energy of the lowest pair, eV": {"r²SCAN": 0.39, "PBEsol": 0.37, "RPBE": 0.36, "optB86b-vdW": 0.36}, "activation energy at a fixed concentration of vacancies, eV": {"r²SCAN": 2.32, "PBEsol": 2.48, "RPBE": 2.27, "optB86b-vdW": 2.35}, "r²SCAN binding energy of a pair 5.58 Å apart, partly with the quicker settings, eV": -0.02, "the path's highest hop that moves the guest": {"in which": "the guest moves 2.97 Å", "its top over the lowest pair, eV": {"r²SCAN": 2.71, "PBEsol": 2.85, "RPBE": 2.64, "optB86b-vdW": 2.71}}, "directions": "That barrier is for travel along [0 0 1] or any equivalent. A vacancy that goes further than 5.6 Å from the guest wasn't tried, and might open more directions at that barrier.", "migration barrier within the (0 1 0) plane or any equivalent (an upper bound), eV": {"r²SCAN": 2.86, "PBEsol": 2.97, "RPBE": 2.81, "optB86b-vdW": 2.85}, "migration barrier in all three dimensions (an upper bound), eV": {"r²SCAN": 2.87, "PBEsol": 2.97, "RPBE": 2.86, "optB86b-vdW": 2.85}, "agreement": "r²SCAN, PBEsol, RPBE and optB86b-vdW put the migration barrier from 2.64 to 2.85 eV, a spread of 8% of r²SCAN's value."}, "rates": {"about": "Each is log₁₀ of a rate in s⁻¹, as ν exp(−E/kT) with that functional's energy. ν is 3.6 THz, the frequency in a sine-shaped well of the limiting hop's r²SCAN height, length and mass. That leaves out the entropy and the number of equivalent hops, which can add two or more decades, and an error of 0.1 eV is 0.75 decades at 400 °C.", "one pair's passages over the highest saddle": {"100 °C": {"r²SCAN": -24.0, "PBEsol": -25.9, "RPBE": -23.1, "optB86b-vdW": -24.0}, "400 °C": {"r²SCAN": -7.7, "PBEsol": -8.8, "RPBE": -7.2, "optB86b-vdW": -7.7}, "800 °C": {"r²SCAN": -0.2, "PBEsol": -0.8, "RPBE": 0.2, "optB86b-vdW": -0.2}}}, "the lowest form, in r²SCAN": {"form": "The guest is on a site of Mo, 0.15 Å from its centre. Empty site: Mo (3.0 Å from the guest).", "guest's nearest atoms' distances, Å": {"C": [2.06, 2.06, 2.06]}, "guest's Bader charge, e": 0.09, "guest's Bader volume, Å³": 16.3, "guest's moment, μB": 0.0, "relaxation volume, Å³": -5.9, "atoms around the guest (x y z from it, Å)": "C 1.29 -1.40 -0.79; C -1.07 1.56 -0.82; C -1.07 0.09 1.76; Mo -2.27 -1.45 0.92; Mo -2.31 0.09 -1.72; Mo -2.29 1.56 0.88; Mo 0.07 -1.46 -2.52; Mo 0.07 -2.91 0.07; Mo 0.12 1.55 -2.50; Mo 2.44 0.14 -1.70; Mo 2.48 -1.43 0.91; Mo 0.08 -1.43 2.65; Mo 0.15 1.56 2.65; Mo 0.08 3.10 0.12"}, "the highest saddle, in r²SCAN": {"on a hop in which": "the guest moves 2.97 Å", "guest's nearest atoms' distances, Å": {"C": [1.97, 2.13, 2.4], "Mo": [2.45]}, "guest's Bader charge, e": 0.19, "guest's Bader volume, Å³": 16.3, "guest's moment, μB": 0.46, "relaxation volume, Å³": -2.8, "atoms around the guest (x y z from it, Å)": "C -1.61 0.98 0.57; C 0.70 -1.93 0.55; C -1.29 -0.49 -1.96; Mo 2.30 -0.79 -0.32; Mo -0.34 -2.25 -1.26; Mo -2.69 -0.53 -0.39; Mo -0.37 2.44 1.42; Mo 2.01 2.31 -0.40; Mo 2.08 0.86 2.18; C 0.83 2.34 -2.08; C 3.30 0.85 0.49; C -1.41 -0.66 3.10"}, "path": {"about": "Energies here are r²SCAN's with the quicker settings, over form A, which is the lowest with the final ones. These hops can be repeated without end, and each round advances the guest by 2.6 Å along [0 0 1] on average.", "forms": {"A": {"energy, eV": 0.0, "form": "The guest is on a site of Mo, 0.15 Å from its centre. Empty site: Mo (3.0 Å from the guest)."}, "B": {"energy, eV": 0.33, "form": "The guest is on a site of Mo, 0.08 Å from its centre. Empty site: Mo (3.0 Å from the guest)."}, "C": {"energy, eV": 0.15, "form": "The guest is on a site of Mo, 0.06 Å from its centre. Empty site: Mo (4.2 Å from the guest)."}, "D": {"energy, eV": 0.37, "form": "The guest is on a site of Mo, 0.08 Å from its centre. Empty site: Mo (2.9 Å from the guest)."}, "E": {"energy, eV": 0.31, "form": "The guest is on a site of Mo, 0.08 Å from its centre. Empty site: Mo (3.0 Å from the guest)."}}, "hops": [{"from": "A", "to": "B", "in which": "an atom of Mo moves 2.9 Å", "top, eV": 2.61}, {"from": "B", "to": "C", "in which": "an atom of Mo moves 2.82 Å", "top, eV": 2.62}, {"from": "C", "to": "D", "in which": "an atom of Mo moves 2.91 Å", "top, eV": 2.66}, {"from": "D", "to": "E", "in which": "the guest moves 2.97 Å", "top, eV": 2.71}, {"from": "E", "to": "A", "in which": "an atom of Mo moves 2.84 Å", "top, eV": 2.51}]}, "notes_on_the_results": {"doubts": ["The search stopped with hops still untried that might give a lower path."]}, "run_times": ["r²SCAN relaxation of the perfect supercell, in our DFT code (144 atoms): 133 s on 16 vCPUs (AMD EPYC).", "r²SCAN single points at the full cutoff, on the fine mesh with a search for lower electronic states, and on the coarse mesh, in our DFT code, 5 runs (143 to 144 atoms): 420 to 849 s each on 32 vCPUs (AMD EPYC).", "single points in PBEsol, RPBE, optB86b-vdW, in our DFT code, 4 runs (143 to 144 atoms): 279 to 4,613 s each on 8 vCPUs (AMD EPYC).", "relaxations of a reference crystal or molecule in each functional, in our DFT code, 8 runs (1 to 12 atoms): 5 to 66 s each on 8 vCPUs (AMD EPYC, Intel Xeon).", "a search for forms and paths with the learned potential PET-OMat-S 1.0, which only proposes structures (143 atoms): 1,600 s on 8 vCPUs (AMD EPYC).", "a stretch of the search for the lowest path, which is many r²SCAN relaxations and elastic bands, in our DFT code, 12 runs (143 atoms): 3 to 5,901 s each on 16 vCPUs (AMD EPYC, Intel Xeon).", "r²SCAN single points at the full cutoff, on the fine mesh with a search for lower electronic states, and on the coarse mesh, in our DFT code, 6 runs (143 atoms): 650 to 2,136 s each on 16 vCPUs (AMD EPYC, Intel Xeon).", "single points in HSE06, in our DFT code (143 atoms): 134 s on one H100.", "a search for single sites' forms with the learned potential PET-OMat-S 1.0, which only proposes structures, 2 runs (143 to 144 atoms): 124 to 343 s each on 4 vCPUs (AMD EPYC, Intel Xeon).", "r²SCAN relaxations of one site, in our DFT code, 2 runs (143 to 144 atoms): 376 to 1,645 s each on 8 vCPUs (AMD EPYC)."]}